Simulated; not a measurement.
{"formula": "Sr3Ir2Ga3", "space_group": "Cmcm", "property": "Mössbauer parameters", "of": {"nucleus": "193Ir"}, "method": {"name": "r²SCAN", "program": "dft", "known_error": "These runs use's own PAW data, which differ from the ground state's."}, "notes": ["Spin–orbit coupling is left out, which can move the gradients at and beside Ir. In our tests it moved some heavy elements' by next to nothing, and Bi's in Bi₂Se₃ by over half."], "caution": "The crystal's structure or ground state is in some doubt; see the notes after the results.", "values": {"sites": {"Ir": {"isomer_shift_mm_per_s": 1.06, "quadrupole_splitting_mm_per_s": -1.54, "Vzz_1e21_V_per_m2": -9.78, "asymmetry": 0.38, "Vzz_axis": "towards a neighbouring Ga"}}}, "structure": {"cell": {"a": 4.325, "b": 11.637, "c": 15.489}, "sites": [["Sr", "4c", 0, 0.1355, 0.25], ["Sr", "8f", 0, 0.4347, 0.1046], ["Ir", "8f", 0, 0.2763, 0.6079], ["Ga", "4c", 0, 0.8294, 0.25], ["Ga", "8f", 0, 0.167, 0.0377]], "relaxed_in": "r²SCAN", "starting_structure": "a calculated one from the Open Quantum Materials Database"}, "ground_state": {"method": "r²SCAN", "program": "dft", "energy_above_hull_meV_per_atom": 21, "magnetic_order": "none"}, "notes_on_the_results": {"notes": ["The parameters are for atoms at rest. Velocities are for the γ ray of 73 keV. The splitting has the sign of eQVzz, for the ground level's tabulated quadrupole moment Q of +751 mb (Stone, IAEA, INDC(NDS)-0833, 2021).", "By Löwdin's projections in the DFT code, Ir's d orbitals hold 8.18 electrons, and dxy + dx²−y² − (dxz + dyz)/2 − dz² is +0.08, with z along the axis of Vzz. These counts move charge from anions to cations, so they compare only between sites with like neighbours, and to about 0.03 electron. A positive imbalance makes Vzz more positive, but uneven p orbitals, which aren't counted, often outweigh it.", "The isomer shift is against Ir metal, from the density at the nucleus by a straight line that is fitted to the measured shifts of 7 sites. So few sites make the known error itself unsure, and five of them are complex ions, which we calculated in salts of our own choice.", "The remaining notes are on the crystal's structure and ground state.", "The crystal lies 21 meV per atom above another structure of this formula, one from Alexandria in space group Pnma."]}, "run_times": {"this_property": ["r²SCAN single point with electric field gradients (16 atoms, 480 k-points): 55 s on 4 vCPUs (Intel Xeon).", "r²SCAN single point with electric field gradients on a coarser k-mesh as a check (16 atoms, 288 k-points): 1.9 min on 4 vCPUs (Intel Xeon).", "r²SCAN single point (16 atoms, 288 k-points): 31 s on 16 vCPUs (Intel Xeon).", "Together these used 20 vCPU-minutes."]}}